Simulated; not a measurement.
{"subject": "A step of wet etching: the Si–As bond of SiH₂(OH)–AsH₂, attacked in water by H₂SO₅, as an oxidant, with 3 further water molecules", "context": "The cluster is a free molecule that stands for one site of arsenic-doped silicon, with no lattice to hold it. The etchant is met in sulfuric acid with H₂O₂. Clusters and etchants are crossed systematically, so this needn't be a workable etch, and one step's rate isn't a film's etch rate.", "cluster_smiles": "O[SiH2:1][AsH2:2]", "etchant_smiles": "[OH:3][O:4]S(O)(=O)=O", "numbered_atoms": "1 is the centre, 2 leaves it, and 3 or an atom like it attacks, and parts from 4. Protons on N, O, S and halogens are free to move, so the names are of the starting forms.", "total_charge": 0, "method": {"search": "A learned potential (OrbMol-v2), with a correction for the solvent that we fitted to DFT, searched at random for the complexes, intermediates and saddles, with protons passing directly or by way of the other molecules. It kept only paths on which the named etchant breaks the named bond, though a water may bind the centre too, and which leave the cluster's other bonds whole. So an attack by another of the molecules, on another bond or on a capping group may be faster. Most of that search ran on a quicker network that we taught to copy the potential, which then refined the lowest. A further search sought only a 1,2-shift, in which the oxidant's O binds one end of the bond, and the other end moves on to it as the oxidant splits. All structures are closed shells, so no path by way of radicals, or of the solid's own electrons and holes, was searched.", "structures_and_vibrations": "B3LYP-D4 in PySCF, in a C-PCM continuum of water with SMD's radii (but at least 2 Å for metals), then converged the lowest candidates, followed each saddle downhill to both its ends by relaxations in short steps, and gave the vibrations, by differences of its forces. Its basis is def2-SVP on H to F, and def2-TZVP on heavier atoms without the main groups' f functions, with diffuse functions on N, chalcogens and halogens. Every structure, vibration and energy here is from DFT or beyond. ", "energies": "Final energies are single points by PySCF, in the def2-TZVPD basis with density fitting, in SMD's continuum of water at 25 °C, with SMD18's radii for Br and I and at least 2 Å for each metal. Elements past Kr have def2's scalar-relativistic core potentials, and there is no other relativity, no spin–orbit coupling and no counterpoise correction. The second continuum is C-PCM, with 1.2 times the van der Waals radii (1.32 Å for H, and at least 2.4 Å for metals) and no surface tensions. The values in a vacuum are on the same structures. There most ions with two or more negative charges don't bind their last electrons, which only the basis holds in. CCSD(T) is a composite estimate of its basis limit in a vacuum, with ωB97M-V's solvation energy added: Hartree–Fock in quadruple zeta, MP2's correlation extrapolated from triple and quadruple zeta (both by PySCF), and Psi4's DLPNO-CCSD(T) less its local MP2 in triple zeta, with its normal cut-offs, but for a tight one on pairs and looser ones on triples. The bases are jun-cc-pV(n+d)Z for H, B to F and Al to Cl, cc-pwCVnZ for the d block, and aug-cc-pwCVnZ less its highest diffuse shell for the heavier p block, with core potentials from Cu on. The d block's outer cores and the heavier p block's d shells are correlated, and other cores are frozen. On 14 small reactions of ours, the local approximation was 0.014 eV (0.6% of their mean size) from canonical CCSD(T) on average, and at most 0.04 eV (3%), and bound every complex a little too weakly.", "charges_and_bond_orders": "Charges, Wiberg's bond orders (both in intrinsic atomic orbitals) and frontier levels are ωB97M-V's in SMD. Atoms are numbered by their lines in that point's own structure, and angles are in degrees.", "free_energies": "A free energy adds to each method's energy the zero-point and thermal terms of a rigid rotor and harmonic oscillator, with Grimme's free-rotor entropy for soft modes, at 1 mol/L. Each state is the lowest arrangement that was found for it, with no symmetry number or entropy of conformers, so values are for one bond. Changes of conformer and of hydrogen bonds, the moves of protons away from an intermediate's centre or within the reactants' and products' complexes, and a metal's uptake of water are all taken to be fast.", "barriers_and_rates": "The barrier is the largest rise in free energy along the path, from the separate reactants, their complex, or any intermediate that is reached before that rise's top. B3LYP-D4, with estimated thermal terms, judges which minima off the path are so reached. But where such a minimum seemed deep enough to raise the barrier, and its way in lay within about 30 kJ/mol of that top, ωB97M-V at 25 °C settles it for all methods. Every method's barrier is along the path that is lowest by ωB97M-V, which needn't be its own lowest. Rates are Eyring's, with no tunnelling or recrossing. The continuum is that of pure water at 25 °C at every temperature, which is a rough stand-in for a hot or concentrated bath, and its own entropy is counted in the energy. Bringing molecules together costs a gas's entropy here, so a barrier from the separate reactants probably grows too fast with temperature, by roughly 15 kJ/mol in 100 K, and these rates give no reliable activation energy."}, "known_errors": "These calculations missed their check against measurements, in every method. On 31 measured rates of molecules in water, ωB97M-V's barriers are 13 kJ/mol (17%) off on average, which is over a hundredfold in rate. It orders 49 of 53 clearly different pairs of molecules' rates rightly, but its differences are about as far off as the measured ones are large. Against 19 etch rates of Si, Ge and their compounds, each taken as one site's barrier, it's 27 kJ/mol (30%) off, and orders only 16 of 21 clear pairs rightly, so it doesn't predict selectivities. Its 22 activation energies are 30 kJ/mol (51%) too low on average. No molecule tested an oxidation, fluoride's attack on Si, or any bond of Si or Ge but Si–O, and nothing tested HfO₂, ZrO₂, a low-k film or any III–V compound but AlN. In our oxidations by peroxides, ωB97M-V is on average 14 kJ/mol (about 12% of the barrier) above CCSD(T) at 100 highest saddles whose O–O is over 1.7 Å, by up to 49, but on average level with it at 292 shorter ones. So a barrier with a long O–O is probably too high, and its choice between two mechanisms with unlike O–O lengths is unreliable. The products' complex is the lowest oxidised form that was found, which may lie further steps beyond the last saddle. In our own tests, three new searches in place of the one, with an earlier and less thorough way of following them up, moved 102 barriers by 4 kJ/mol (6%) on average, 13 of them by over 10, and by at most 26. Converging and vibrating the structures again in a triple-zeta basis on every atom moved 21 smaller cases' barriers by 1.2 kJ/mol (1.4%) on average, and by at most 4. The forces leave out the grid's response. Adding it, on a finer grid, moved 34 structures' free energies by 0.3 kJ/mol on average (0.4% of a typical barrier), and by at most 3.", "separate_reactants": {"about": "The zero of every level is the cluster alone at 1 mol/L, and the etchant together with its waters at 1 mol/L, each in the continuum. That leaves out the coming together of HSO₅⁻ and H₃O⁺ from a dilute bath, whose free energy is +20 kJ/mol by ωB97M-V at 1 mol/L, from three waters round each.", "cluster": {"centre": "Si2", "centre's_charge": 0.97, "centre's_neighbours": [{"atoms": "Si2–As3", "group": "AsH₂, which leaves", "length_ang": 2.373, "bond_order": 0.99, "charge": -0.09}, {"atoms": "Si2–O1", "group": "OH", "length_ang": 1.666, "bond_order": 0.74, "charge": -0.91, "hydrogen_bonds_accepted": 0, "angle_from_the_leaving_atom": 115}, {"atoms": "Si2–H5", "group": "H", "length_ang": 1.487, "bond_order": 0.89, "charge": -0.18, "angle_from_the_leaving_atom": 108}, {"atoms": "Si2–H6", "group": "H", "length_ang": 1.481, "bond_order": 0.92, "charge": -0.17, "angle_from_the_leaving_atom": 110}], "highest_filled_eV": -9.138, "lowest_empty_eV": 1.042}, "etchant_with_its_waters": {"molecules": "HSO₅⁻ + H₃O⁺ + 2 H₂O", "highest_filled_eV": -10.793}}, "mechanism": "oxidation in several steps", "lowest_path_found": [{"point": "the reactants' complex", "molecules": "HSO₅⁻ + AsSiH₅O + H₃O⁺ + 2 H₂O", "free_energy_at_25_C_kJ_per_mol": {"ωB97M-V": 16.8, "PBE0-D3(BJ)": 9.8, "r²SCAN-D4": 12.9, "LC-ωPBE-D3(BJ)": 14.1, "ωB97M-V in C-PCM": 17.0}, "energy_without_thermal_terms_by_ωB97M-V_kJ_per_mol": -35.6, "centre": "Si2", "centre's_charge": 0.97, "centre's_neighbours": [{"atoms": "Si2–As3", "group": "AsH₂, which leaves", "length_ang": 2.377, "bond_order": 0.97, "charge": -0.09}, {"atoms": "Si2–O1", "group": "OH", "length_ang": 1.674, "bond_order": 0.72, "charge": -0.88, "hydrogen_bonds_accepted": 1, "angle_from_the_leaving_atom": 110}, {"atoms": "Si2–H14", "group": "H", "length_ang": 1.481, "bond_order": 0.92, "charge": -0.16, "angle_from_the_leaving_atom": 108}, {"atoms": "Si2–H15", "group": "H", "length_ang": 1.484, "bond_order": 0.91, "charge": -0.17, "angle_from_the_leaving_atom": 113}], "imaginary_modes_counted_as_real_per_cm": ["10i"]}, {"point": "saddle 1", "what": "Between the two ends of its descents, As3–O4 forms and O4–O5 breaks.", "unstable_mode_per_cm": "530i", "that_mode_mostly_changes": ["O4–O5", "As3–O4"], "free_energy_at_25_C_kJ_per_mol": {"ωB97M-V": 89.3, "PBE0-D3(BJ)": 63.3, "r²SCAN-D4": 40.1, "LC-ωPBE-D3(BJ)": 99.9, "ωB97M-V in C-PCM": 92.4}, "energy_without_thermal_terms_by_ωB97M-V_kJ_per_mol": 39.1, "centre": "Si2", "centre's_charge": 0.98, "centre's_neighbours": [{"atoms": "Si2–As3", "group": "AsH₂(O), which leaves", "length_ang": 2.377, "bond_order": 0.94, "charge": 0.03}, {"atoms": "Si2–O1", "group": "OH", "length_ang": 1.664, "bond_order": 0.73, "charge": -0.89, "hydrogen_bonds_accepted": 1, "angle_from_the_leaving_atom": 108}, {"atoms": "Si2–H14", "group": "H", "length_ang": 1.479, "bond_order": 0.93, "charge": -0.15, "angle_from_the_leaving_atom": 109}, {"atoms": "Si2–H15", "group": "H", "length_ang": 1.482, "bond_order": 0.91, "charge": -0.16, "angle_from_the_leaving_atom": 112}], "other_changing_bonds": [{"atoms": "As3–O4", "length_ang": 2.528, "bond_order": 0.21}, {"atoms": "O4–O5", "length_ang": 1.671, "bond_order": 0.75}]}, {"point": "intermediate 1", "what": "an intermediate with the bond whole, after the oxidant has split", "molecules": "SO₄²⁻ + AsSiH₆O₂⁺ + H₃O⁺ + 2 H₂O", "free_energy_at_25_C_kJ_per_mol": {"ωB97M-V": -264.5, "PBE0-D3(BJ)": -272.6, "r²SCAN-D4": -263.2, "LC-ωPBE-D3(BJ)": -286.5, "ωB97M-V in C-PCM": -236.1}, "energy_without_thermal_terms_by_ωB97M-V_kJ_per_mol": -324.1, "centre": "Si2", "centre's_charge": 1.06, "centre's_neighbours": [{"atoms": "Si2–As3", "group": "AsH₂(O), which leaves", "length_ang": 2.433, "bond_order": 0.77, "charge": 0.9}, {"atoms": "Si2–O1", "group": "OH", "length_ang": 1.621, "bond_order": 0.83, "charge": -0.9, "hydrogen_bonds_accepted": 1, "angle_from_the_leaving_atom": 108}, {"atoms": "Si2–H14", "group": "H", "length_ang": 1.472, "bond_order": 0.91, "charge": -0.13, "angle_from_the_leaving_atom": 105}, {"atoms": "Si2–H15", "group": "H", "length_ang": 1.475, "bond_order": 0.91, "charge": -0.13, "angle_from_the_leaving_atom": 101}]}, {"point": "saddle 2", "what": "Between the two ends of its descents, Si2–O5 forms and Si2–As3 breaks.", "unstable_mode_per_cm": "129i", "that_mode_mostly_changes": ["Si2–O5"], "free_energy_at_25_C_kJ_per_mol": {"ωB97M-V": -255.2, "PBE0-D3(BJ)": -257.1, "r²SCAN-D4": -248.7, "LC-ωPBE-D3(BJ)": -272.8, "ωB97M-V in C-PCM": -232.4}, "energy_without_thermal_terms_by_ωB97M-V_kJ_per_mol": -319.3, "centre": "Si2", "centre's_charge": 1.08, "centre's_neighbours": [{"atoms": "Si2–As3", "group": "AsH₂(O), which leaves", "length_ang": 2.447, "bond_order": 0.71, "charge": 0.88}, {"atoms": "Si2–O1", "group": "OH", "length_ang": 1.648, "bond_order": 0.79, "charge": -0.89, "hydrogen_bonds_accepted": 1, "angle_from_the_leaving_atom": 120}, {"atoms": "Si2–O5", "group": "O(S)", "length_ang": 2.144, "bond_order": 0.26, "charge": -0.99, "hydrogen_bonds_accepted": 1, "angle_from_the_leaving_atom": 77}, {"atoms": "Si2–H14", "group": "H", "length_ang": 1.472, "bond_order": 0.89, "charge": -0.15, "angle_from_the_leaving_atom": 112}, {"atoms": "Si2–H15", "group": "H", "length_ang": 1.499, "bond_order": 0.82, "charge": -0.21, "angle_from_the_leaving_atom": 88}]}, {"point": "the products' complex", "molecules": "HSO₄⁻ + AsSiH₅O₂ + H₃O⁺ + 2 H₂O", "free_energy_at_25_C_kJ_per_mol": {"ωB97M-V": -384.3, "PBE0-D3(BJ)": -369.2, "r²SCAN-D4": -368.0, "LC-ωPBE-D3(BJ)": -382.1, "ωB97M-V in C-PCM": -377.9}, "energy_without_thermal_terms_by_ωB97M-V_kJ_per_mol": -444.5, "centre": "Si2", "centre's_charge": 1.35, "centre's_neighbours": [{"atoms": "Si2–As3", "group": "AsH₂(O), which leaves", "length_ang": 3.19, "bond_order": 0, "charge": 0.61}, {"atoms": "Si2–O1", "group": "OH", "length_ang": 1.655, "bond_order": 0.74, "charge": -0.89, "hydrogen_bonds_accepted": 1}, {"atoms": "Si2–O4", "group": "O(As)", "length_ang": 1.653, "bond_order": 0.74, "charge": -0.92, "hydrogen_bonds_accepted": 1}, {"atoms": "Si2–H14", "group": "H", "length_ang": 1.475, "bond_order": 0.9, "charge": -0.18}, {"atoms": "Si2–H15", "group": "H", "length_ang": 1.477, "bond_order": 0.88, "charge": -0.19}]}], "barrier": {"at_25_C_kJ_per_mol": {"ωB97M-V": 89.3, "PBE0-D3(BJ)": 63.3, "r²SCAN-D4": 40.1, "LC-ωPBE-D3(BJ)": 99.9, "ωB97M-V in C-PCM": 92.4}, "range_over_the_methods_kJ_per_mol": 59.8, "that_range_as_percent_of_ωB97M-V's_barrier": 67, "by_ωB97M-V_it_runs": "from the separate reactants to saddle 1", "its_parts_by_ωB97M-V_kJ_per_mol": {"energy_in_a_vacuum": -13.2, "the_continuum": 52.3, "zero_point_energy": 0.0, "thermal_enthalpy": 1.3, "minus_T_times_entropy": 48.9}, "the_same_rise_by_the_structures'_B3LYP-D4_kJ_per_mol": 47.5}, "rates": [{"celsius": 25, "barrier_by_ωB97M-V_kJ_per_mol": 89.3, "log10_of_the_rate_per_second_with_1_mol_per_L_of_etchant_with_its_parts_together": {"ωB97M-V": -2.9, "PBE0-D3(BJ)": 1.7, "r²SCAN-D4": 5.8, "LC-ωPBE-D3(BJ)": -4.7, "ωB97M-V in C-PCM": -3.4}}, {"celsius": 80, "barrier_by_ωB97M-V_kJ_per_mol": 99.1, "log10_of_the_rate_per_second_with_1_mol_per_L_of_etchant_with_its_parts_together": {"ωB97M-V": -1.8, "PBE0-D3(BJ)": 2.1, "r²SCAN-D4": 5.5, "LC-ωPBE-D3(BJ)": -3.4, "ωB97M-V in C-PCM": -2.2}}, {"celsius": 130, "barrier_by_ωB97M-V_kJ_per_mol": 108.0, "log10_of_the_rate_per_second_with_1_mol_per_L_of_etchant_with_its_parts_together": {"ωB97M-V": -1.1, "PBE0-D3(BJ)": 2.3, "r²SCAN-D4": 5.3, "LC-ωPBE-D3(BJ)": -2.4, "ωB97M-V in C-PCM": -1.5}}], "net_reaction": {"about": "That bond's reaction with the neutral reagent, between separate molecules in the continuum with no explicit water, each at 1 mol/L but for water, which is pure. The path's own products may differ from these, as by taking up water. Against eight measured equilibria, ωB97M-V's net reactions are 28 kJ/mol (109%) too favourable for the four in which HF replaces a borate's OH, and 6 (47%) off on average for the rest.", "smiles": "O=S(=O)(O)OO + O[SiH2][AsH2] >> O=S(=O)(O)O + O[SiH2]O[AsH2]", "free_energy_at_25_C_kJ_per_mol": {"ωB97M-V": -410.5, "PBE0-D3(BJ)": -388.7, "r²SCAN-D4": -389.5, "LC-ωPBE-D3(BJ)": -405.2, "CCSD(T)": -412.5, "ωB97M-V in C-PCM": -402.5}, "energy_without_thermal_terms_by_ωB97M-V_kJ_per_mol": -415.3}, "other_saddles_or_held_points": {"about": "These are the structures' own B3LYP-D4 energies, with no thermal terms, above the reactants' complex. None is on the paths above.", "list": [{"between": ["intermediate 1", "an intermediate with the bond whole, after the oxidant has split"], "is_a_saddle": true, "energy_kJ_per_mol": -268.4, "changing_bonds_ang": ["O–H 1.26", "O–H 1.15"]}, {"between": ["an adduct", "a side reaction's product"], "is_a_saddle": true, "energy_kJ_per_mol": 68.1, "changing_bonds_ang": ["O–Si 1.98", "Si–As 2.48", "Si–O 2.81", "As–O 2.67", "O–O 1.74"]}, {"between": ["the reactants' complex", "the products' complex"], "is_a_saddle": true, "energy_kJ_per_mol": 87.5, "changing_bonds_ang": ["Si–As 2.50", "Si–O 1.78", "As–O 2.76", "O–O 1.63", "O–H 1.48", "O–H 3.07", "O–H 1.05"]}, {"between": ["the reactants' complex", "an adduct"], "is_a_saddle": true, "energy_kJ_per_mol": 91.8, "changing_bonds_ang": ["Si–O 2.03", "O–H 1.33", "O–H 1.11"]}]}, "starts_in_the_search": 9255, "doubts": ["Some of these results are doubtful; see the notes after them."], "series": ["SiH₂(OH) bound to a dopant, in which what changes is the group that leaves", "SiH₂(OH)–AsH₂ with each etchant"], "structures_ang": {"the separate cluster": ["O -0.643 0.157 1.534", "Si -0.761 0.339 -0.118", "As 1.219 -0.132 -1.340", "H -0.331 -0.695 1.877", "H -1.839 -0.531 -0.658", "H -1.136 1.759 -0.305", "H 2.106 0.590 -0.330", "H 1.386 -1.488 -0.660"], "the reactants' complex": ["O 1.376 0.237 -1.863", "Si 2.434 -1.003 -1.484", "As 1.536 -2.363 0.246", "O 0.218 0.610 1.673", "O 0.067 2.026 1.881", "S -0.060 2.801 0.421", "O 1.155 2.474 -0.313", "O -0.164 4.166 0.876", "O -1.267 2.266 -0.206", "O -1.881 -1.765 -0.288", "O -2.308 -0.251 1.968", "O -1.233 0.136 -1.789", "H 1.383 1.048 -1.296", "H 2.535 -1.824 -2.713", "H 3.754 -0.414 -1.148", "H 2.256 -1.629 1.368", "H 2.637 -3.405 0.075", "H -0.717 0.283 1.813", "H -0.237 0.058 -1.941", "H -2.110 -1.310 0.559", "H -1.043 -2.231 -0.097", "H -2.954 0.462 1.832", "H -2.538 -0.647 2.825", "H -1.323 0.957 -1.217", "H -1.517 -0.682 -1.180"], "saddle 1": ["O -0.245 -1.481 -1.494", "Si 1.136 -2.249 -0.972", "As 2.290 -0.753 0.469", "O 0.629 0.992 1.235", "O -0.398 2.243 1.653", "S -1.205 2.725 0.362", "O -0.246 2.903 -0.724", "O -1.811 3.954 0.840", "O -2.199 1.686 0.051", "O 0.211 0.867 -2.539", "O -0.785 -1.081 2.448", "O -2.061 -0.886 0.261", "H -0.115 -0.581 -1.940", "H 0.695 -3.424 -0.190", "H 1.973 -2.657 -2.125", "H 3.307 -0.205 -0.515", "H 3.208 -1.745 1.164", "H 1.425 1.432 1.595", "H -1.395 -1.175 -0.452", "H -0.313 1.080 -3.326", "H 0.026 1.592 -1.897", "H -0.115 -0.400 2.215", "H -0.290 -1.911 2.537", "H -2.128 0.122 0.174", "H -1.593 -1.048 1.172"], "intermediate 1": ["O -0.528 -2.203 -0.483", "Si -1.847 -1.928 0.420", "As -2.222 0.475 0.486", "O -0.951 1.318 1.386", "O 0.630 -0.600 2.066", "S 1.978 -0.967 1.538", "O 2.584 0.228 0.868", "O 2.852 -1.427 2.619", "O 1.796 -2.047 0.516", "O 0.111 -0.403 -2.509", "O 0.274 3.121 -0.282", "O 1.685 1.218 -1.274", "H 0.411 -2.151 -0.063", "H -1.777 -2.346 1.830", "H -3.055 -2.387 -0.290", "H -2.214 1.126 -0.862", "H -3.489 0.906 1.156", "H -0.244 0.643 1.654", "H 2.041 0.759 -0.413", "H -0.147 -1.118 -1.883", "H 0.551 -0.852 -3.247", "H -0.394 3.493 -0.879", "H -0.229 2.574 0.369", "H 1.114 2.008 -0.957", "H 1.072 0.562 -1.766"], "saddle 2": ["O -0.378 -2.375 -0.567", "Si -1.421 -1.830 0.587", "As -2.080 0.527 0.610", "O -0.943 1.581 1.505", "O 0.249 -0.887 1.545", "S 1.760 -1.096 1.472", "O 2.351 0.175 0.968", "O 2.267 -1.406 2.804", "O 2.006 -2.192 0.506", "O 0.057 -0.425 -2.521", "O 0.284 3.195 -0.377", "O 1.612 1.185 -1.258", "H 0.580 -2.410 -0.287", "H -1.588 -2.470 1.901", "H -2.700 -2.122 -0.138", "H -2.146 1.175 -0.740", "H -3.403 0.832 1.247", "H -0.223 0.971 1.781", "H 1.914 0.732 -0.385", "H -0.120 -1.204 -1.945", "H 0.469 -0.783 -3.323", "H -0.389 3.542 -0.984", "H -0.219 2.742 0.342", "H 1.064 2.007 -0.979", "H 0.997 0.537 -1.765"], "the products' complex": ["O 0.973 -0.472 1.242", "Si 0.617 -2.088 1.272", "As -2.447 -2.219 0.392", "O -0.589 -2.428 0.192", "O 0.012 -1.871 -2.294", "S 0.276 -0.312 -2.392", "O -0.966 0.349 -1.961", "O 1.381 -0.011 -1.464", "O 0.609 -0.096 -3.782", "O 1.722 2.736 -0.807", "O -0.788 2.423 -0.336", "O -0.815 1.450 2.000", "H 1.204 -0.135 0.344", "H 0.187 -2.386 2.651", "H 1.787 -2.876 0.835", "H -2.502 -2.917 1.752", "H -2.373 -0.837 1.042", "H -0.243 -2.138 -1.351", "H -0.428 2.059 2.648", "H 1.851 1.794 -1.053", "H 2.262 2.870 -0.012", "H 0.197 2.673 -0.478", "H -0.935 1.634 -0.946", "H -0.144 0.736 1.866", "H -0.848 2.062 0.640"]}, "notes_on_the_results": {"doubts": ["The structures' own method gives a barrier 42 kJ/mol lower, so ωB97M-V's own saddle may lie elsewhere."]}, "run_times": ["search by a learned potential (OrbMol-v2) plus a model of solvation, 2 runs (25 atoms): 313 to 487 s each on 32 vCPUs (AMD EPYC, Intel Xeon).", "convergence of saddles, with the descents to their ends, by B3LYP-D4 in C-PCM water, in PySCF, 8 runs (25 atoms): 569 to 2,212 s each on 8 vCPUs (AMD EPYC, Intel Xeon).", "relaxation of the lowest candidates by B3LYP-D4 in C-PCM water, in PySCF, 9 runs (17 to 25 atoms): 199 to 1,300 s each on 8 vCPUs (AMD EPYC, Intel Xeon).", "vibrations by B3LYP-D4 in C-PCM water, in PySCF, 7 runs (17 to 25 atoms): 233 to 2,046 s each on 16 vCPUs (AMD EPYC, Intel Xeon).", "def2-TZVPD single points in PySCF, in four functionals in SMD water, and in ωB97M-V also in C-PCM and a vacuum, 9 runs (25 atoms): 498 to 1,042 s each on 8 vCPUs (AMD EPYC, Intel Xeon).", "search by a learned potential (OrbMol-v2) plus a model of solvation, 4 runs (7 to 9 atoms): 35 to 193 s each on 4 vCPUs (AMD EPYC).", "relaxation of the lowest candidates by B3LYP-D4 in C-PCM water, in PySCF, 4 runs (7 to 9 atoms): 51 to 105 s each on 4 vCPUs (AMD EPYC, Intel Xeon).", "vibrations by B3LYP-D4 in C-PCM water, in PySCF, 4 runs (7 to 9 atoms): 86 to 151 s each on 4 vCPUs (AMD EPYC, Intel Xeon).", "search by a learned potential (OrbMol-v2) plus a model of solvation, 3 runs (17 atoms): 197 to 750 s each on 16 vCPUs (AMD EPYC, Intel Xeon).", "def2-TZVPD single points in PySCF, in four functionals in SMD water, and in ωB97M-V also in C-PCM and a vacuum, 6 runs (7 to 17 atoms): 54 to 347 s each on 4 vCPUs (AMD EPYC)."]}